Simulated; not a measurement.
{"formula": "Pd2SnSb", "space_group": "Pbcm", "property": "Bader charges", "method": {"name": "r²SCAN, with Bader's analysis of the density", "program": "our DFT code", "known_error": "In our tests on over 100 crystals, our DFT code's and VASP's mean charges of an element differed by 0.01 e in the median, and by about 0.3 e at most, in perchlorates, where our DFT code's match a calculation with all the electrons."}, "notes": ["Sites are numbered by element in the order of the structure's list, and are given only where an element's atoms differ by 0.05 e or more.", "A Bader charge is not an oxidation state: in a salt it's usually smaller, and in an alloy it also counts how the atoms share the space.", "Our own script averages the atoms' charges, and gives any maximum of the density on a bond between two like atoms of a non-metal or metalloid to those atoms.", "Electrons between the atoms, as in an electride, count as an atom's unless the density has a maximum there.", "The values leave out spin–orbit coupling."], "values": {"mean_charges_e": {"Pd": -0.52, "Sn": 0.64, "Sb": 0.4}, "charges_of_unlike_sites_e": {"Pd1": -0.48, "Pd2": -0.56}, "mean_basin_volumes_Å3": {"Pd": 19.1, "Sn": 20.6, "Sb": 22.5}}, "structure": {"cell": {"a": 8.146, "b": 7.041, "c": 5.669}, "sites": [["Pd", "4c", 0.1233, 0.25, 0], ["Pd", "4c", 0.6264, 0.25, 0], ["Sn", "4d", 0.377, 0.0863, 0.25], ["Sb", "4d", 0.1277, 0.5802, 0.25]], "relaxed_in": "r²SCAN", "starting_structure": "a calculated one from the Alexandria database"}, "ground_state": {"method": "r²SCAN", "program": "our DFT code", "energy_above_hull_meV_per_atom": 0, "magnetic_order": "none"}, "run_times": {"this_property": ["Our DFT code, r²SCAN single point with Bader charges (16 atoms, 280 k-points): 33 s on 16 vCPUs (Intel Xeon)."]}}